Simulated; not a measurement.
{"series": "Adatoms at a B step (with a triangular microfacet) of Al(111)", "what_changes": "the adatom", "about": "These values are gathered from the members' own records, and the series may have further members that aren't given here. A pair of members is compared in the methods that have both. The methods disagree on it if two put it in opposite orders, each by more than any stated margin, and it's otherwise too close to tell if one is within that margin. Signs are counted likewise. A percentage is null where the mean size is within the margin. Agreement between methods doesn't show that they're right.", "quantities": [{"quantity": "barrier for hopping along the step's foot, in eV", "methods_and_checks": ["Plane-wave PAW in the DFT code. Sites and paths were searched on a learned potential that was corrected to each member's first method, and were converged in every semilocal one, while any hybrid's values are single points. The steps lie only four to six rows apart, and wider terraces weren't tried. That, the slab's thinness and its k-mesh can each move a small value by a large part of itself. A barrier for hopping is the highest saddle on the lowest route that was found from the adatom's lowest site to a copy of it, less that site's energy. Against 5 measured barriers along steps, r²SCAN+rVV10's median error is 35% (0.27 eV), and against 10 measured Ehrlich–Schwoebel barriers it is 0.15 eV (120% of their mean size), with 0.68 eV the worst. PBEsol's are 39% and 136%, and RPBE's 30% and 98%. Always guessing the median measured value would err by 18% and 0.05 eV (44%), so both miss our marks. It was noticed afterwards that one measured descent probably counts from a trap at the step's brink. Counted so, r²SCAN+rVV10's median error falls to 0.10 eV (85%), which still misses. Real steps have kinks, at which descent can be easier."], "members": [{"member": "Mg", "r²SCAN+rVV10": 0.29, "PBEsol": 0.254, "RPBE": 0.25}, {"member": "Al", "r²SCAN+rVV10": 0.456, "PBEsol": 0.407, "RPBE": 0.385}, {"member": "Ti", "note": "Its own record lists a doubt, and the adatom is only metastable on the surface.", "r²SCAN+rVV10": 0.243, "PBEsol": 0.185, "RPBE": 0.194}, {"member": "Ni", "note": "Its own record lists a doubt, and the adatom is only metastable on the surface.", "r²SCAN+rVV10": 0.559, "PBEsol": 0.552, "RPBE": 0.477}, {"member": "Cu", "r²SCAN+rVV10": 0.489, "PBEsol": 0.454, "RPBE": 0.395}, {"member": "Zn", "r²SCAN+rVV10": 0.332, "PBEsol": 0.306, "RPBE": 0.223}, {"member": "Zr", "note": "Its own record lists a doubt, and the adatom is only metastable on the surface.", "r²SCAN+rVV10": 0.192, "PBEsol": 0.139, "RPBE": 0.164}, {"member": "Pd", "note": "Its own record lists a doubt, and the adatom is only metastable on the surface.", "r²SCAN+rVV10": 0.621, "PBEsol": 0.595, "RPBE": 0.535}, {"member": "Ag", "r²SCAN+rVV10": 0.469, "PBEsol": 0.468, "RPBE": 0.367}, {"member": "In", "r²SCAN+rVV10": 0.296, "PBEsol": 0.285, "RPBE": 0.21}, {"member": "Sb", "r²SCAN+rVV10": 0.526, "PBEsol": 0.563, "RPBE": 0.482}, {"member": "Hf", "note": "Its own record lists a doubt, and the adatom is only metastable on the surface.", "r²SCAN+rVV10": 0.214, "PBEsol": 0.164, "RPBE": 0.183}, {"member": "Pt", "note": "Its own record lists a doubt, and the adatom is only metastable on the surface.", "r²SCAN+rVV10": 0.57, "PBEsol": 0.504, "RPBE": 0.517}, {"member": "Au", "r²SCAN+rVV10": 0.626, "PBEsol": 0.59, "RPBE": 0.499}, {"member": "Bi", "r²SCAN+rVV10": 0.525, "PBEsol": 0.565, "RPBE": 0.495}], "agreement": {"margin": 0.02, "all methods": {"on_each_member's_sign": {"agree": 15, "disagree": 0}, "on_each_pair's_order": {"agree": 85, "disagree": 5, "too_close_to_tell": 15}}, "PBEsol against r²SCAN+rVV10": {"on_each_member's_sign": {"agree": 15, "disagree": 0}, "on_each_pair's_order": {"agree": 95, "disagree": 2, "too_close_to_tell": 8}, "mean_difference": -0.0251, "mean_absolute_difference_as_percent_of_the_mean_size": 8.3, "mean_absolute_difference_in_changes_between_members_as_percent_of_their_mean_size": 20.3}, "RPBE against r²SCAN+rVV10": {"on_each_member's_sign": {"agree": 15, "disagree": 0}, "on_each_pair's_order": {"agree": 87, "disagree": 1, "too_close_to_tell": 17}, "mean_difference": -0.0688, "mean_absolute_difference_as_percent_of_the_mean_size": 16.1, "mean_absolute_difference_in_changes_between_members_as_percent_of_their_mean_size": 21.2}}}, {"quantity": "Ehrlich–Schwoebel barrier, by a hop, in eV", "methods_and_checks": ["Plane-wave PAW in the DFT code. Sites and paths were searched on a learned potential that was corrected to each member's first method, and were converged in every semilocal one, while any hybrid's values are single points. The steps lie only four to six rows apart, and wider terraces weren't tried. That, the slab's thinness and its k-mesh can each move a small value by a large part of itself. An Ehrlich–Schwoebel barrier is the descent's saddle less that of the terrace's hop. Against 5 measured barriers along steps, r²SCAN+rVV10's median error is 35% (0.27 eV), and against 10 measured Ehrlich–Schwoebel barriers it is 0.15 eV (120% of their mean size), with 0.68 eV the worst. PBEsol's are 39% and 136%, and RPBE's 30% and 98%. Always guessing the median measured value would err by 18% and 0.05 eV (44%), so both miss our marks. It was noticed afterwards that one measured descent probably counts from a trap at the step's brink. Counted so, r²SCAN+rVV10's median error falls to 0.10 eV (85%), which still misses. Real steps have kinks, at which descent can be easier."], "members": [{"member": "Mg", "r²SCAN+rVV10": 0.185, "PBEsol": 0.187, "RPBE": 0.092}, {"member": "Al", "r²SCAN+rVV10": 0.196, "PBEsol": 0.192, "RPBE": 0.088}, {"member": "Ni", "note": "Its own record lists a doubt, and the adatom is only metastable on the surface.", "r²SCAN+rVV10": 0.461, "PBEsol": 0.371, "RPBE": 0.307}, {"member": "Cu", "r²SCAN+rVV10": 0.341, "PBEsol": 0.332, "RPBE": 0.182}, {"member": "Zn", "r²SCAN+rVV10": 0.112, "PBEsol": 0.104, "RPBE": 0.065}, {"member": "Zr", "note": "Its own record lists a doubt, and the adatom is only metastable on the surface.", "r²SCAN+rVV10": 1.009, "RPBE": 0.822}, {"member": "Ag", "r²SCAN+rVV10": 0.133, "PBEsol": 0.159, "RPBE": 0.001}, {"member": "In", "r²SCAN+rVV10": 0.144, "PBEsol": 0.144, "RPBE": 0.037}, {"member": "Sb", "r²SCAN+rVV10": 0.08, "PBEsol": 0.105, "RPBE": -0.004}, {"member": "Hf", "note": "Its own record lists a doubt, and the adatom is only metastable on the surface.", "r²SCAN+rVV10": 1.068, "PBEsol": 1.01, "RPBE": 0.838}, {"member": "Pt", "note": "Its own record lists a doubt, and the adatom is only metastable on the surface.", "r²SCAN+rVV10": 0.625, "PBEsol": 0.521, "RPBE": 0.422}, {"member": "Au", "r²SCAN+rVV10": 0.142, "PBEsol": 0.213, "RPBE": -0.009}, {"member": "Bi", "r²SCAN+rVV10": 0.086, "PBEsol": 0.101, "RPBE": -0.005}], "agreement": {"margin": 0.02, "all methods": {"on_each_member's_sign": {"agree": 9, "disagree": 0, "too_close_to_tell": 4}, "on_each_pair's_order": {"agree": 61, "disagree": 6, "too_close_to_tell": 11}}, "RPBE against r²SCAN+rVV10": {"on_each_member's_sign": {"agree": 9, "disagree": 0, "too_close_to_tell": 4}, "on_each_pair's_order": {"agree": 65, "disagree": 3, "too_close_to_tell": 10}, "mean_difference": -0.134, "mean_absolute_difference_as_percent_of_the_mean_size": 38.1, "mean_absolute_difference_in_changes_between_members_as_percent_of_their_mean_size": 17.2}, "PBEsol against r²SCAN+rVV10": {"on_each_member's_sign": {"agree": 12, "disagree": 0}, "on_each_pair's_order": {"agree": 57, "disagree": 2, "too_close_to_tell": 7}, "mean_difference": -0.0112, "mean_absolute_difference_as_percent_of_the_mean_size": 11.5, "mean_absolute_difference_in_changes_between_members_as_percent_of_their_mean_size": 19.1}}}, {"quantity": "Ehrlich–Schwoebel barrier, by exchange, in eV", "methods_and_checks": ["Plane-wave PAW in the DFT code. Sites and paths were searched on a learned potential that was corrected to each member's first method, and were converged in every semilocal one, while any hybrid's values are single points. The steps lie only four to six rows apart, and wider terraces weren't tried. That, the slab's thinness and its k-mesh can each move a small value by a large part of itself. An Ehrlich–Schwoebel barrier is the descent's saddle less that of the terrace's hop. Against 5 measured barriers along steps, r²SCAN+rVV10's median error is 35% (0.27 eV), and against 10 measured Ehrlich–Schwoebel barriers it is 0.15 eV (120% of their mean size), with 0.68 eV the worst. PBEsol's are 39% and 136%, and RPBE's 30% and 98%. Always guessing the median measured value would err by 18% and 0.05 eV (44%), so both miss our marks. It was noticed afterwards that one measured descent probably counts from a trap at the step's brink. Counted so, r²SCAN+rVV10's median error falls to 0.10 eV (85%), which still misses. Real steps have kinks, at which descent can be easier."], "members": [{"member": "Mg", "r²SCAN+rVV10": 0.098, "PBEsol": 0.058, "RPBE": 0.057}, {"member": "Al", "r²SCAN+rVV10": 0.076, "PBEsol": 0.03, "RPBE": 0.041}, {"member": "Ni", "note": "Its own record lists a doubt, and the adatom is only metastable on the surface.", "r²SCAN+rVV10": -0.061, "PBEsol": -0.055, "RPBE": -0.071}, {"member": "Cu", "r²SCAN+rVV10": -0.037, "PBEsol": -0.043, "RPBE": -0.056}, {"member": "Zn", "r²SCAN+rVV10": 0.054, "PBEsol": 0.024, "RPBE": 0.072}, {"member": "Zr", "note": "Its own record lists a doubt, and the adatom is only metastable on the surface.", "r²SCAN+rVV10": 0.031, "RPBE": -0.009}, {"member": "Ag", "r²SCAN+rVV10": 0.001, "PBEsol": -0.044, "RPBE": 0.006}, {"member": "In", "r²SCAN+rVV10": 0.191, "PBEsol": 0.122, "RPBE": 0.184}, {"member": "Hf", "note": "Its own record lists a doubt, and the adatom is only metastable on the surface.", "r²SCAN+rVV10": 0.065, "PBEsol": 0.029, "RPBE": 0.008}, {"member": "Pt", "note": "Its own record lists a doubt, and the adatom is only metastable on the surface.", "r²SCAN+rVV10": -0.073, "PBEsol": -0.07, "RPBE": -0.089}, {"member": "Au", "r²SCAN+rVV10": -0.044, "PBEsol": -0.06, "RPBE": -0.049}], "agreement": {"margin": 0.02, "all methods": {"on_each_member's_sign": {"agree": 8, "disagree": 0, "too_close_to_tell": 3}, "on_each_pair's_order": {"agree": 39, "disagree": 1, "too_close_to_tell": 15}}, "RPBE against r²SCAN+rVV10": {"on_each_member's_sign": {"agree": 8, "disagree": 0, "too_close_to_tell": 3}, "on_each_pair's_order": {"agree": 43, "disagree": 1, "too_close_to_tell": 11}, "mean_difference": -0.0188, "mean_absolute_difference_as_percent_of_the_mean_size": 34.6, "mean_absolute_difference_in_changes_between_members_as_percent_of_their_mean_size": 28.3}, "PBEsol against r²SCAN+rVV10": {"on_each_member's_sign": {"agree": 9, "disagree": 0, "too_close_to_tell": 1}, "on_each_pair's_order": {"agree": 34, "disagree": 0, "too_close_to_tell": 11}, "mean_difference": -0.0279, "mean_absolute_difference_as_percent_of_the_mean_size": 42.4, "mean_absolute_difference_in_changes_between_members_as_percent_of_their_mean_size": 29.0}}}, {"quantity": "energy at the step's foot, from the terrace, in eV", "methods_and_checks": ["Plane-wave PAW in the DFT code. Sites and paths were searched on a learned potential that was corrected to each member's first method, and were converged in every semilocal one, while any hybrid's values are single points. The steps lie only four to six rows apart, and wider terraces weren't tried. That, the slab's thinness and its k-mesh can each move a small value by a large part of itself. It is negative where the step's foot binds the adatom more strongly than the terrace does. It wasn't checked against measurements."], "members": [{"member": "Mg", "r²SCAN+rVV10": -0.671, "PBEsol": -0.647, "RPBE": -0.571}, {"member": "Al", "r²SCAN+rVV10": -0.714, "PBEsol": -0.702, "RPBE": -0.593}, {"member": "Ti", "note": "Its own record lists a doubt, and the adatom is only metastable on the surface.", "r²SCAN+rVV10": -1.078}, {"member": "Cr", "note": "Its own record lists a doubt, and the adatom is only metastable on the surface.", "r²SCAN+rVV10": -0.901, "PBEsol": -0.959, "RPBE": -0.803}, {"member": "Mn", "note": "Its own record lists a doubt, and the adatom is only metastable on the surface.", "r²SCAN+rVV10": -0.946, "PBEsol": -1.07, "RPBE": -0.899}, {"member": "Co", "note": "Its own record lists a doubt, and the adatom is only metastable on the surface.", "r²SCAN+rVV10": -1.189, "PBEsol": -1.354, "RPBE": -1.132}, {"member": "Ni", "note": "Its own record lists a doubt, and the adatom is only metastable on the surface.", "r²SCAN+rVV10": -1.11, "PBEsol": -1.092, "RPBE": -0.888}, {"member": "Cu", "r²SCAN+rVV10": -0.965, "PBEsol": -0.922, "RPBE": -0.739}, {"member": "Zn", "r²SCAN+rVV10": -0.71, "PBEsol": -0.676, "RPBE": -0.474}, {"member": "Zr", "note": "Its own record lists a doubt, and the adatom is only metastable on the surface.", "r²SCAN+rVV10": -1.169, "PBEsol": -1.153, "RPBE": -1.072}, {"member": "Nb", "note": "Its own record lists a doubt, and the adatom is only metastable on the surface.", "r²SCAN+rVV10": -1.504, "PBEsol": -1.545, "RPBE": -1.421}, {"member": "Mo", "note": "Its own record lists a doubt, and the adatom is only metastable on the surface.", "r²SCAN+rVV10": -1.45, "PBEsol": -1.57, "RPBE": -1.39}, {"member": "Rh", "note": "Its own record lists a doubt, and the adatom is only metastable on the surface.", "r²SCAN+rVV10": -1.186}, {"member": "Pd", "note": "Its own record lists a doubt, and the adatom is only metastable on the surface.", "r²SCAN+rVV10": -0.96, "PBEsol": -0.962, "RPBE": -0.75}, {"member": "Ag", "r²SCAN+rVV10": -0.754, "PBEsol": -0.767, "RPBE": -0.542}, {"member": "In", "r²SCAN+rVV10": -0.493, "PBEsol": -0.505, "RPBE": -0.354}, {"member": "Sb", "r²SCAN+rVV10": -0.346, "PBEsol": -0.378, "RPBE": -0.255}, {"member": "Hf", "note": "Its own record lists a doubt, and the adatom is only metastable on the surface.", "r²SCAN+rVV10": -1.251, "PBEsol": -1.213, "RPBE": -1.13}, {"member": "Ta", "note": "Its own record lists a doubt, and the adatom is only metastable on the surface.", "r²SCAN+rVV10": -1.712, "PBEsol": -1.669, "RPBE": -1.547}, {"member": "W", "note": "Its own record lists a doubt, and the adatom is only metastable on the surface.", "r²SCAN+rVV10": -1.919, "PBEsol": -1.975}, {"member": "Ir", "note": "Its own record lists a doubt, and the adatom is only metastable on the surface.", "r²SCAN+rVV10": -1.543, "PBEsol": -1.565, "RPBE": -1.298}, {"member": "Pt", "note": "Its own record lists a doubt, and the adatom is only metastable on the surface.", "r²SCAN+rVV10": -1.191, "PBEsol": -1.175, "RPBE": -0.95}, {"member": "Au", "r²SCAN+rVV10": -0.885, "PBEsol": -0.908, "RPBE": -0.642}, {"member": "Bi", "r²SCAN+rVV10": -0.389, "PBEsol": -0.415, "RPBE": -0.301}], "agreement": {"margin": 0.02, "all methods": {"on_each_member's_sign": {"agree": 22, "disagree": 0}, "on_each_pair's_order": {"agree": 212, "disagree": 10, "too_close_to_tell": 9}}, "PBEsol against r²SCAN+rVV10": {"on_each_member's_sign": {"agree": 22, "disagree": 0}, "on_each_pair's_order": {"agree": 217, "disagree": 3, "too_close_to_tell": 11}, "mean_difference": -0.0205, "mean_absolute_difference_as_percent_of_the_mean_size": 4.1, "mean_absolute_difference_in_changes_between_members_as_percent_of_their_mean_size": 12.7}, "RPBE against r²SCAN+rVV10": {"on_each_member's_sign": {"agree": 21, "disagree": 0}, "on_each_pair's_order": {"agree": 193, "disagree": 8, "too_close_to_tell": 9}, "mean_difference": 0.148, "mean_absolute_difference_as_percent_of_the_mean_size": 14.9, "mean_absolute_difference_in_changes_between_members_as_percent_of_their_mean_size": 18.6}}}, {"quantity": "adsorption energy at the step's foot, in eV", "methods_and_checks": ["Plane-wave PAW in the DFT code. Sites and paths were searched on a learned potential that was corrected to each member's first method, and were converged in every semilocal one, while any hybrid's values are single points. The steps lie only four to six rows apart, and wider terraces weren't tried. That, the slab's thinness and its k-mesh can each move a small value by a large part of itself. An adsorption energy is from the clean slab and the free atom, and is negative where the atom binds. Against 26 measured adsorption energies of metal atoms, nearly all on metals, r²SCAN+rVV10's median error is 26% (0.53 eV; always guessing the measured median gives 15%), and it binds too strongly in 21. That misses our mark of 10%."], "members": [{"member": "Mg", "r²SCAN+rVV10": -1.753, "PBEsol": -1.696, "RPBE": -1.251}, {"member": "Al", "r²SCAN+rVV10": -3.468, "PBEsol": -3.538, "RPBE": -2.921}, {"member": "Ti", "note": "Its own record lists a doubt, and the adatom is only metastable on the surface.", "r²SCAN+rVV10": -3.935, "PBEsol": -4.828, "RPBE": -3.942}, {"member": "Cr", "note": "Its own record lists a doubt, and the adatom is only metastable on the surface.", "r²SCAN+rVV10": -2.849, "PBEsol": -3.202, "RPBE": -2.546}, {"member": "Mn", "note": "Its own record lists a doubt, and the adatom is only metastable on the surface.", "r²SCAN+rVV10": -2.978, "PBEsol": -3.543, "RPBE": -2.686}, {"member": "Co", "note": "Its own record lists a doubt, and the adatom is only metastable on the surface.", "r²SCAN+rVV10": -4.32, "PBEsol": -5.687, "RPBE": -4.281}, {"member": "Ni", "note": "Its own record lists a doubt, and the adatom is only metastable on the surface.", "r²SCAN+rVV10": -5.002, "PBEsol": -5.788, "RPBE": -4.56}, {"member": "Cu", "r²SCAN+rVV10": -3.985, "PBEsol": -4.013, "RPBE": -3.107}, {"member": "Zn", "r²SCAN+rVV10": -1.529, "PBEsol": -1.493, "RPBE": -0.761}, {"member": "Zr", "note": "Its own record lists a doubt, and the adatom is only metastable on the surface.", "r²SCAN+rVV10": -5.184, "PBEsol": -5.997, "RPBE": -4.984}, {"member": "Nb", "note": "Its own record lists a doubt, and the adatom is only metastable on the surface.", "r²SCAN+rVV10": -5.098, "PBEsol": -6.065, "RPBE": -4.954}, {"member": "Mo", "note": "Its own record lists a doubt, and the adatom is only metastable on the surface.", "r²SCAN+rVV10": -4.014, "PBEsol": -5.246, "RPBE": -4.037}, {"member": "Rh", "note": "Its own record lists a doubt, and the adatom is only metastable on the surface.", "r²SCAN+rVV10": -6.779}, {"member": "Pd", "note": "Its own record lists a doubt, and the adatom is only metastable on the surface.", "r²SCAN+rVV10": -5.527, "PBEsol": -5.652, "RPBE": -4.435}, {"member": "Ag", "r²SCAN+rVV10": -3.06, "PBEsol": -3.18, "RPBE": -2.213}, {"member": "In", "r²SCAN+rVV10": -2.838, "PBEsol": -2.915, "RPBE": -2.192}, {"member": "Sb", "r²SCAN+rVV10": -3.554, "PBEsol": -3.842, "RPBE": -2.99}, {"member": "Hf", "note": "Its own record lists a doubt, and the adatom is only metastable on the surface.", "r²SCAN+rVV10": -5.362, "PBEsol": -5.816, "RPBE": -4.776}, {"member": "Ta", "note": "Its own record lists a doubt, and the adatom is only metastable on the surface.", "r²SCAN+rVV10": -6.041, "PBEsol": -6.811, "RPBE": -5.554}, {"member": "W", "note": "Its own record lists a doubt, and the adatom is only metastable on the surface.", "r²SCAN+rVV10": -5.529, "PBEsol": -6.577, "RPBE": -5.306}, {"member": "Ir", "note": "Its own record lists a doubt, and the adatom is only metastable on the surface.", "r²SCAN+rVV10": -8.312, "PBEsol": -9.145, "RPBE": -7.549}, {"member": "Pt", "note": "Its own record lists a doubt, and the adatom is only metastable on the surface.", "r²SCAN+rVV10": -7.593, "PBEsol": -7.925, "RPBE": -6.55}, {"member": "Au", "r²SCAN+rVV10": -4.476, "PBEsol": -4.568, "RPBE": -3.409}, {"member": "Bi", "r²SCAN+rVV10": -3.186, "PBEsol": -3.561, "RPBE": -2.722}], "agreement": {"margin": 0.02, "all methods": {"on_each_member's_sign": {"agree": 23, "disagree": 0}, "on_each_pair's_order": {"agree": 234, "disagree": 15, "too_close_to_tell": 4}}, "PBEsol against r²SCAN+rVV10": {"on_each_member's_sign": {"agree": 23, "disagree": 0}, "on_each_pair's_order": {"agree": 234, "disagree": 15, "too_close_to_tell": 4}, "mean_difference": -0.5, "mean_absolute_difference_as_percent_of_the_mean_size": 11.7, "mean_absolute_difference_in_changes_between_members_as_percent_of_their_mean_size": 26.6}, "RPBE against r²SCAN+rVV10": {"on_each_member's_sign": {"agree": 23, "disagree": 0}, "on_each_pair's_order": {"agree": 239, "disagree": 12, "too_close_to_tell": 2}, "mean_difference": 0.516, "mean_absolute_difference_as_percent_of_the_mean_size": 12.0, "mean_absolute_difference_in_changes_between_members_as_percent_of_their_mean_size": 21.1}}}]}